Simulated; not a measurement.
{"formula": "Zr2Ru3In", "space_group": "P4/mmm", "property": "orbital make-up of the electronic states", "method": {"name": "r²SCAN, with Löwdin's projections of the states", "program": "our DFT code", "known_error": "In our tests on 61 crystals, our DFT code and VASP agreed within 0.05 eV on a centre and 1 point on a share nine times in ten, but another choice of orbitals often changes a share by 10 to 60% of itself, and typically moves a centre by 0.1 eV, or by 0.3 for an early metal's d and 0.7 for a metal's p."}, "notes": ["Our DFT code projects the states on free atoms' orbitals, made orthogonal by Löwdin's method, and our own script averages over energy, so counts and shares are approximate.", "A shell's centre is the mean energy of the middle 80% of its filled states, over all its element's atoms, and its marks are the means around their 10% and 90% points. Its count includes its share of the bonds, so a formally empty shell has one too.", "Energies are from the Fermi level, and states are counted down to −12 eV, or −17 for Zr 4d, In 5s and In 5p. A shell may have gaps between its marks, so its centre is a mean and needn't be a level. Weight in a distant band can pull a mark far out, and the centre too.", "Densities of states are of both spins, and are converged to about 5%, except beside narrow peaks and in dips. Those at the Fermi level are averaged over about 0.1 eV, so beside a steep edge they take in its tail.", "The rest of the states lies in shells that aren't named, such as most elements' outer s, or in no orbital, as between the atoms. Most metals' empty p shells aren't projected on, so their neighbours' counts and shares take in part of that weight.", "These states are calculated without spin–orbit coupling, which would split In 5p."], "structure": {"cell": {"a": 3.256, "c": 9.627}, "sites": [["Zr", "2g", 0, 0, 0.1719], ["Ru", "1c", 0.5, 0.5, 0], ["Ru", "2h", 0.5, 0.5, 0.3306], ["In", "1b", 0, 0, 0.5]], "relaxed_in": "r²SCAN", "starting_structure": "a calculated one from the Alexandria database"}, "values": {"filled_shells": {"Zr 4d": {"electrons_per_atom": 2.9, "centre_eV": -2.52, "lower_mark_eV": -4.0, "upper_mark_eV": -0.8}, "Ru 4d": {"electrons_per_atom": 7.4, "centre_eV": -2.09, "lower_mark_eV": -3.7, "upper_mark_eV": -0.7}, "In 5s": {"electrons_per_atom": 1.0, "centre_eV": -6.36, "lower_mark_eV": -8.4, "upper_mark_eV": -2.7}, "In 5p": {"electrons_per_atom": 2.1, "centre_eV": -3.35, "lower_mark_eV": -6.6, "upper_mark_eV": -0.9}}, "states_at_the_fermi_level_per_eV_per_atom": 0.39, "mean_states_per_eV_per_atom_in_ranges_from_the_fermi_level": {"−1.5 to 0 eV": 1.08, "−0.3 to 0 eV": 0.44, "0 to 0.3 eV": 0.28, "0 to 1.5 eV": 0.41}, "shares_at_the_fermi_level_percent": {"Ru 4d": 43, "Zr 4d": 27, "In 5p": 10, "In 5s": 1, "the rest": 19}, "states_at_the_fermi_level_per_eV_per_atom_of_its_element": {"Zr 4d": 0.31, "Ru 4d": 0.34, "In 5s": 0.027, "In 5p": 0.23}}, "ground_state": {"method": "r²SCAN", "program": "our DFT code", "energy_above_hull_meV_per_atom": 31, "magnetic_order": "none"}, "notes_on_the_results": {"notes": ["Within 1.5 eV of the Fermi level the density of states, per eV and atom and averaged over about 0.1 eV, is highest (1.76) at −0.90 eV. Within 1.5 eV of the Fermi level it is lowest (0.099) at +0.65 eV."]}, "run_times": {"this_property": ["Our DFT code, r²SCAN single point with density of states (6 atoms, 484 k-points, 2,800-point k-mesh for the density of states): 36 s on 4 vCPUs (AMD EPYC)."]}}